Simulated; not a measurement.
{"formula": "Pt4Ge2Bi3", "space_group": "C2/m", "property": "plasma frequency and Fermi velocity", "method": {"name": "r²SCAN", "program": "The DFT code and BoltzTraP2 26.3.1", "known_error": "In our tests on 28 metals, its plasma frequencies missed the measured ones by 13% in the median and were mostly too high, most of all in the magnets Fe and FeSn, at 1.7 and 2.6 times the measured."}, "notes": ["BoltzTraP2 interpolated the bands from 2378 irreducible k-points. The sums over the Fermi surface are at 300 K, without spin–orbit coupling. The plasma frequency is Drude's, unscreened. All electrons are taken to have one mean free path λ, which isn't calculated. Correlations that make electrons heavier are left out."], "structure": {"cell": {"a": 11.725, "b": 3.944, "c": 8.628, "beta": 106.07}, "sites": [["Pt", "4i", 0.0465, 0, 0.6692], ["Pt", "4i", 0.2942, 0, 0.8952], ["Ge", "4i", 0.3383, 0, 0.1968], ["Bi", "2a", 0, 0, 0], ["Bi", "4i", 0.3688, 0, 0.6124]], "relaxed_in": "r²SCAN", "starting_structure": "a calculated one from the Alexandria database"}, "values": {"plasma_frequency_eV": 4.73, "rms_fermi_velocity_1e5_m_per_s": 7.36, "resistivity_times_mean_free_path_1e-16_ohm_m2": 16.9, "lowest_plasma_frequency_eV": 3.06, "highest_plasma_frequency_eV": 5.89, "resistivity_times_mean_free_path_along_best_axis_1e-16_ohm_m2": 11.8, "resistivity_times_mean_free_path_along_worst_axis_1e-16_ohm_m2": 33.3}, "ground_state": {"method": "r²SCAN", "program": "dft", "energy_above_hull_meV_per_atom": 111, "magnetic_order": "none"}, "notes_on_the_results": {"notes": ["The plasma frequency is 5.89 eV along b, 4.81 at 6° from the normal to the bc plane and 3.06 at 6° from c, with a root mean square of 4.73. On their own k-mesh, these sums have 0.34 states per eV and atom at the Fermi level.", "The resistivity times λ is 11.8 × 10⁻¹⁶ Ω m² along b, 16.0 at 6° from the normal to the bc plane and 33.3 at 6° from c, with a harmonic mean of 16.9."]}, "run_times": {"this_property": ["r²SCAN single point with band energies, 8 runs (9 atoms, 240 k-points): from 9 s (bands at 111 k-points) to 26 s (bands at 1,189 k-points) on 16 vCPUs, summing to 2.5 min.", "BoltzTraP2, band interpolation and Boltzmann transport, 4 runs (9 atoms, 6 bands): from 5 s (111 irreducible k-points) to 28 s (2,378 irreducible k-points) on 4 vCPUs (Intel Xeon), summing to 47 s.", "Together these used 43 vCPU-minutes."]}}